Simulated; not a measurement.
{"material": "amorphous SiO₂/largely crystalline HfO₂ with an oxide layer of 75% W and 25% Na", "family": "dipole layers between amorphous silica and largely crystalline hafnia", "design": {"dopant": "W", "codopant": "Na", "share": 25}, "added_cations_1e14_per_cm2": {"Na": 1.81, "W": 5.44}, "method": "Learned potentials made this structure. NEP89 quenched the two films, and PET-MAD relaxed them, and then, with every mass set to 25 u, melted the middle of the stack at 5000 K, held it at 3200 K for 4.5 ps, cooled it to 1400 K in 9 ps and then to 100 K, and relaxed it. r²SCAN at 500 eV (PAW, Γ point, dipole correction) then relaxed it for up to 12 steps, towards 0.12 eV/Å. Atoms tagged 0 stayed where the potentials put them, and those tagged 2 moved as one body. The undoped stacks' and crystalline oxides' values were calculated beforehand in the DFT code, with the same PAW files. A threshold shift is the vacuum step of a blank, which is the same stack with a layer of HfO₂, less this stack's.", "check_against_measurements": "This method missed its check: for six elements, differences between mean shifts were 0.32 V off, where 0.25 was allowed and predicting no change gives 0.44. That supports a large change's direction, and not its size. The other quantities are unchecked. No measured shift was compared for Na. No measured shift was compared for W.", "limits": "There is no silicon channel, gate metal or fixed charge, and the layer was put at the interface by hand. The potentials have no explicit long-range electrostatics. PET-MAD's energies favour large dipoles more than r²SCAN's do, so it probably exaggerates differences between layers. The slab's free faces can set its gap. The melt's height is fixed by an assumed volume for each oxide, which the added thickness mostly repeats.", "note": "This is one small glass. Its step scatters from glass to glass by 0.6 to 1.2 V, depending on the layer, so only the mean of many is a prediction. A state's shares are as the DFT code divides it among the atoms, and another division would give other shares.", "zero_of_the_shifts": "The blank only adds HfO₂ to HfO₂, which should shift nothing, yet its vacuum step lies 0.26 ± 0.05 V from that of the stack with no layer, for an unknown cause. So the zero of these shifts is unsure by about that much, and those from the blank were mostly more negative than the measured ones.", "threshold_shift_of_all_cells_V": {"mean": -0.614, "standard_error": 0.08, "cells": 126, "mean_from_the_stack_with_no_layer": -0.355}, "r2SCAN": {"vacuum_step_hafnia_less_silica_eV": 0.794, "slab_gap_eV": 2.401, "highest_filled_state_shares": {"O": 0.96, "Si": 0.0, "Hf": 0.03, "Na": 0.0, "W": 0.01}, "lowest_empty_state_shares": {"O": 0.36, "Si": 0.05, "Hf": 0.0, "Na": 0.0, "W": 0.59}, "threshold_shift_V": -2.718, "largest_force_left_eV_per_angstrom": 0.115, "dopants": {"Na": {"effective_coordination_number": 5.64, "oxygen_bond_angstrom": 2.46, "share_of_its_oxygens_on_Si": 0.67, "share_of_its_oxygens_on_Hf": 0.25}, "W": {"effective_coordination_number": 5.08, "oxygen_bond_angstrom": 1.871, "share_of_its_oxygens_on_Si": 0.27, "share_of_its_oxygens_on_Hf": 0.67}}, "Si_O_Si_bridges": 43, "oxygens_on_one_Si": 10, "O_O_bonds": 0}, "structure_from_the_learned_potentials": {"cell_angstrom": [10.5, 10.5, 30.0], "elements": "O O O O O Si O Si O O O O Si O Si O Si O Si O O O O Si O Si Si Si O Si O O O Si O Si Si O Si Si O O Si O O Si O Si O O O O O O O Si Si O O O O Si O O O O O O Si O O Si O O O O Hf O Hf Hf Hf Hf O O O O O O O Hf O O O O O O Hf O Hf Hf O O O O O O Hf O O O O Hf O Hf O O O Hf O Hf O O O O Hf O O O O O Hf Hf Hf O O Hf Hf O O Hf O Hf Hf Hf O O Na W W O O O W O O O O O O Na O O W O O O O W O W O", "tags": "111010001010100110011111111010010001111111010010001100111010000001000010112111222221212221211121221211112122112121212222221122122212111112112112111111111111111111111111111", "positions_angstrom": [[4.117, 2.066, 9.971], [2.215, 7.635, 9.735], [6.05, 6.741, 12.143], [7.817, 4.798, 7.962], [0.092, 4.009, 12.021], [1.522, 1.25, 6.212], [5.402, 3.393, 7.705], [4.64, 0.647, 6.343], [6.744, 9.768, 12.967], [2.52, 8.545, 5.392], [3.897, 4.624, 9.733], [1.077, 5.396, 6.692], [4.454, 0.563, 9.477], [9.558, 6.74, 7.923], [8.636, 4.002, 6.806], [9.716, 0.934, 9.452], [1.333, 7.989, 11.096], [3.071, 0.876, 6.097], [10.462, 2.067, 8.565], [5.656, 1.593, 12.717], [0.422, 9.312, 10.769], [7.513, 6.551, 9.828], [2.43, 8.188, 12.202], [9.944, 5.372, 11.464], [0.719, 1.359, 11.585], [0.285, 9.123, 14.548], [5.471, 0.052, 12.338], [1.106, 8.886, 6.109], [8.514, 5.69, 12.124], [4.436, 5.568, 5.71], [0.708, 10.421, 5.649], [0.757, 3.041, 9.641], [4.964, 9.688, 5.709], [10.241, 6.297, 6.504], [1.336, 2.779, 5.606], [8.295, 9.456, 12.638], [5.534, 6.621, 13.704], [8.889, 0.197, 11.79], [3.957, 3.414, 10.857], [10.216, 0.281, 10.895], [5.18, 5.102, 14.095], [9.686, 5.098, 9.863], [2.011, 4.146, 6.238], [4.184, 7.478, 14.004], [1.316, 8.785, 7.735], [4.153, 4.334, 8.19], [6.732, 7.186, 14.626], [5.995, 3.208, 6.181], [0.04, 7.7, 5.726], [4.352, 5.691, 7.331], [1.258, 7.798, 14.523], [9.329, 9.12, 13.835], [7.597, 3.036, 6.075], [9.241, 5.176, 5.837], [3.1, 10.146, 9.375], [1.01, 2.901, 11.257], [7.505, 6.8, 11.452], [9.753, 3.099, 7.547], [8.247, 8.205, 11.624], [5.626, 4.54, 5.316], [3.855, 8.33, 7.63], [4.02, 8.399, 6.001], [4.667, 7.1, 5.264], [5.421, 1.825, 5.577], [1.115, 1.322, 7.756], [5.359, 10.413, 10.682], [2.792, 3.655, 7.591], [5.012, 0.698, 7.927], [2.661, 8.774, 8.653], [3.067, 4.83, 5.196], [0.403, 2.121, 14.879], [8.626, 5.834, 8.892], [7.224, 5.144, 16.4], [5.691, 0.438, 21.215], [2.179, 2.023, 24.802], [2.946, 9.044, 18.782], [7.528, 3.89, 20.668], [7.8, 7.875, 20.252], [7.429, 8.421, 24.375], [2.178, 5.834, 23.28], [0.429, 8.422, 24.378], [0.429, 3.17, 24.378], [7.429, 6.948, 22.987], [9.594, 3.918, 16.59], [0.428, 9.672, 22.793], [0.087, 5.048, 19.011], [0.43, 1.699, 22.988], [5.68, 7.276, 24.802], [0.429, 4.422, 22.795], [0.097, 5.664, 16.932], [9.177, 9.715, 24.749], [4.424, 0.923, 18.991], [2.218, 3.271, 20.662], [9.107, 6.835, 17.765], [9.178, 2.023, 24.801], [0.178, 9.656, 16.084], [3.93, 8.421, 24.379], [7.428, 1.698, 22.987], [3.938, 10.002, 20.557], [5.678, 5.834, 23.279], [4.05, 3.819, 18.633], [2.118, 0.415, 21.089], [5.526, 3.122, 20.543], [2.577, 8.401, 21.011], [2.178, 7.274, 24.804], [9.21, 0.002, 21.13], [5.678, 0.585, 23.277], [9.179, 7.274, 24.803], [0.293, 10.0, 18.645], [1.542, 7.034, 17.923], [3.927, 4.42, 22.796], [0.507, 9.771, 20.642], [7.428, 9.672, 22.792], [9.249, 6.611, 19.694], [3.927, 9.671, 22.794], [7.178, 2.839, 18.724], [2.176, 9.716, 24.752], [2.178, 0.586, 23.278], [0.429, 6.949, 22.988], [9.179, 0.586, 23.276], [5.678, 2.025, 24.802], [5.678, 4.466, 24.754], [5.549, 2.595, 16.911], [7.987, 1.236, 16.19], [7.428, 3.17, 24.378], [3.929, 1.698, 22.989], [5.574, 5.654, 21.158], [3.928, 6.947, 22.991], [7.426, 4.421, 22.794], [2.176, 4.465, 24.755], [7.288, 9.811, 20.586], [9.179, 5.835, 23.279], [6.037, 6.893, 19.52], [1.595, 4.241, 16.569], [6.418, 7.198, 17.605], [8.893, 10.424, 17.274], [3.813, 4.472, 20.619], [9.178, 4.464, 24.751], [9.232, 2.884, 20.68], [1.848, 9.958, 17.319], [5.679, 9.716, 24.751], [0.368, 3.98, 20.711], [7.657, 3.135, 16.626], [3.929, 3.17, 24.379], [4.128, 10.023, 13.1], [0.464, 6.641, 11.412], [1.511, 5.404, 9.199], [2.899, 8.873, 13.967], [7.738, 6.956, 16.22], [8.095, 8.772, 16.364], [4.071, 2.756, 14.597], [2.113, 5.812, 20.959], [0.709, 2.564, 16.492], [10.081, 1.697, 17.604], [9.25, 5.389, 21.271], [7.659, 10.418, 18.792], [9.392, 6.44, 15.458], [0.37, 7.755, 20.174], [2.522, 3.349, 11.59], [3.878, 4.334, 16.327], [7.507, 5.397, 19.398], [3.062, 9.313, 15.723], [5.272, 2.47, 18.676], [1.395, 10.066, 13.751], [5.109, 3.86, 11.847], [6.94, 3.149, 14.601], [5.425, 8.674, 20.187], [5.433, 3.221, 13.671], [3.912, 6.384, 19.307], [2.287, 7.252, 19.6], [2.114, 1.381, 16.992]]}, "structure_after_r2SCAN": {"cell_angstrom": [10.5, 10.5, 30.0], "elements": "O O O O O Si O Si O O O O Si O Si O Si O Si O O O O Si O Si Si Si O Si O O O Si O Si Si O Si Si O O Si O O Si O Si O O O O O O O Si Si O O O O Si O O O O O O Si O O Si O O O O Hf O Hf Hf Hf Hf O O O O O O O Hf O O O O O O Hf O Hf Hf O O O O O O Hf O O O O Hf O Hf O O O Hf O Hf O O O O Hf O O O O O Hf Hf Hf O O Hf Hf O O Hf O Hf Hf Hf O O Na W W O O O W O O O O O O Na O O W O O O O W O W O", "tags": "111010001010100110011111111010010001111111010010001100111010000001000010112111222221212221211121221211112122112121212222221122122212111112112112111111111111111111111111111", "positions_angstrom": [[4.108, 2.079, 9.946], [2.21, 7.634, 9.722], [6.048, 6.748, 12.129], [7.817, 4.798, 7.962], [0.104, 4.019, 12.0], [1.522, 1.25, 6.212], [5.402, 3.393, 7.705], [4.64, 0.647, 6.343], [6.737, 9.778, 12.957], [2.52, 8.545, 5.392], [3.874, 4.629, 9.725], [1.077, 5.396, 6.692], [4.453, 0.57, 9.482], [9.558, 6.74, 7.923], [8.636, 4.002, 6.806], [9.704, 0.929, 9.423], [1.339, 8.008, 11.094], [3.071, 0.876, 6.097], [10.462, 2.067, 8.565], [5.73, 1.637, 12.682], [0.402, 9.308, 10.723], [7.528, 6.567, 9.827], [2.448, 8.258, 12.166], [9.951, 5.386, 11.464], [0.692, 1.351, 11.561], [0.312, 9.2, 14.532], [5.483, 0.099, 12.339], [1.106, 8.886, 6.109], [8.511, 5.677, 12.111], [4.436, 5.568, 5.71], [0.708, 10.421, 5.649], [0.759, 3.038, 9.636], [4.964, 9.688, 5.709], [10.241, 6.297, 6.504], [1.336, 2.779, 5.606], [8.289, 9.471, 12.641], [5.537, 6.654, 13.702], [8.857, 0.19, 11.741], [3.954, 3.416, 10.854], [10.194, 0.272, 10.87], [5.153, 5.132, 14.059], [9.692, 5.106, 9.858], [2.011, 4.146, 6.238], [4.196, 7.538, 13.971], [1.316, 8.785, 7.735], [4.153, 4.334, 8.19], [6.739, 7.223, 14.606], [5.995, 3.208, 6.181], [0.04, 7.7, 5.726], [4.352, 5.691, 7.331], [1.285, 7.872, 14.499], [9.354, 9.188, 13.817], [7.597, 3.036, 6.075], [9.241, 5.176, 5.837], [3.097, 10.154, 9.358], [1.007, 2.89, 11.257], [7.507, 6.802, 11.46], [9.753, 3.099, 7.547], [8.257, 8.198, 11.652], [5.626, 4.54, 5.316], [3.855, 8.33, 7.63], [4.02, 8.399, 6.001], [4.667, 7.1, 5.264], [5.421, 1.825, 5.577], [1.115, 1.322, 7.756], [5.364, 10.435, 10.677], [2.792, 3.655, 7.591], [5.012, 0.698, 7.927], [2.661, 8.774, 8.653], [3.067, 4.83, 5.196], [0.419, 2.162, 14.878], [8.626, 5.834, 8.892], [7.262, 5.204, 16.407], [5.702, 0.513, 21.211], [2.178, 2.096, 24.805], [2.951, 9.098, 18.765], [7.524, 3.983, 20.683], [7.794, 7.943, 20.238], [7.427, 8.493, 24.378], [2.176, 5.907, 23.282], [0.427, 8.494, 24.38], [0.428, 3.243, 24.38], [7.428, 7.02, 22.99], [9.615, 3.966, 16.605], [0.426, 9.745, 22.796], [0.076, 5.113, 19.011], [0.428, 1.772, 22.99], [5.678, 7.348, 24.804], [0.428, 4.495, 22.797], [0.102, 5.72, 16.94], [9.175, 9.787, 24.751], [4.416, 0.984, 18.988], [2.214, 3.355, 20.677], [9.101, 6.883, 17.759], [9.176, 2.096, 24.804], [0.216, 9.736, 16.063], [3.928, 8.493, 24.381], [7.426, 1.771, 22.99], [3.954, 10.089, 20.568], [5.676, 5.907, 23.282], [4.048, 3.867, 18.641], [2.116, 0.487, 21.085], [5.523, 3.193, 20.544], [2.563, 8.484, 21.002], [2.177, 7.347, 24.806], [9.216, 0.058, 21.13], [5.676, 0.658, 23.279], [9.177, 7.346, 24.805], [0.301, 10.074, 18.631], [1.538, 7.11, 17.908], [3.925, 4.493, 22.799], [0.516, 9.837, 20.65], [7.426, 9.744, 22.794], [9.242, 6.676, 19.687], [3.925, 9.743, 22.797], [7.184, 2.908, 18.734], [2.174, 9.788, 24.754], [2.176, 0.658, 23.28], [0.427, 7.021, 22.991], [9.177, 0.658, 23.279], [5.677, 2.097, 24.805], [5.676, 4.539, 24.756], [5.562, 2.649, 16.921], [8.037, 1.32, 16.196], [7.427, 3.243, 24.38], [3.927, 1.771, 22.991], [5.579, 5.728, 21.151], [3.927, 7.02, 22.994], [7.425, 4.494, 22.797], [2.174, 4.538, 24.757], [7.296, 9.876, 20.59], [9.177, 5.908, 23.281], [6.031, 6.968, 19.512], [1.604, 4.31, 16.54], [6.421, 7.269, 17.584], [8.912, 10.489, 17.273], [3.803, 4.547, 20.619], [9.176, 4.536, 24.753], [9.224, 2.965, 20.69], [1.858, 10.042, 17.333], [5.677, 9.789, 24.753], [0.361, 4.055, 20.722], [7.661, 3.202, 16.651], [3.927, 3.243, 24.381], [4.126, 10.107, 13.085], [0.474, 6.65, 11.405], [1.53, 5.404, 9.256], [2.916, 8.934, 13.964], [7.749, 7.019, 16.22], [8.139, 8.823, 16.362], [4.128, 2.749, 14.592], [2.11, 5.896, 20.946], [0.72, 2.633, 16.488], [10.116, 1.765, 17.62], [9.239, 5.465, 21.267], [7.687, 10.479, 18.791], [9.408, 6.507, 15.45], [0.367, 7.828, 20.153], [2.524, 3.32, 11.586], [3.885, 4.355, 16.338], [7.499, 5.47, 19.391], [3.083, 9.398, 15.696], [5.28, 2.531, 18.694], [1.412, 10.13, 13.714], [5.118, 3.873, 11.814], [6.961, 3.208, 14.595], [5.418, 8.753, 20.173], [5.465, 3.256, 13.66], [3.902, 6.449, 19.294], [2.289, 7.338, 19.589], [2.137, 1.458, 17.002]]}, "run_times": ["melt and quench of 2 cells with the learned potential PET-MAD, 64 runs (171 atoms): 2,325 to 6,696 s each on 4 vCPUs (AMD EPYC, Intel Xeon).", "r²SCAN relaxation, 127 runs (171 atoms): 141 to 1,203 s each on 16 vCPUs (AMD EPYC, Intel Xeon).", "HSE06 single point, 4 runs (171 atoms): 728 to 1,085 s each on 16 vCPUs (AMD EPYC, Intel Xeon)."]}